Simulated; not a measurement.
{"formula": "CeAl2AmO6", "space_group": "Imm2", "property": "Bader charges", "method": {"name": "r²SCAN+U (U = 1 eV on Ce), with Bader's analysis of the density", "program": "our DFT code", "known_error": "In our tests on over 100 crystals, our DFT code's and VASP's mean charges of an element differed by 0.01 e in the median, and by about 0.3 e at most, in perchlorates, where our DFT code's match a calculation with all the electrons."}, "notes": ["A Bader charge is not an oxidation state: in a salt it's usually smaller, and in an alloy it also counts how the atoms share the space.", "Our own script averages the atoms' charges, and gives any maximum of the density on a bond between two like atoms of a non-metal or metalloid to those atoms.", "Electrons between the atoms, as in an electride, count as an atom's unless the density has a maximum there.", "The values leave out spin–orbit coupling.", "The remaining notes are on the crystal's structure and ground state.", "One compound that might be among its lowest competing phases, Ce₅Am₁₁O₂₄ (structure by analogy, space group P1, with 40 atoms in its primitive cell), went uncalculated, so the energy above the hull may be too low.", "Nearly all the compounds of Am from which the hull is built are copies of like elements' compounds, so a missing competing phase is likelier than usual.", "A partly filled 5f shell has several states in r²SCAN, and a calculation can end in one that is up to 0.1 eV per atom above the lowest, with another gap and another ranking of the magnetic orders. In our tests against measurement, r²SCAN bound trivalent americium too weakly, by about 0.8 eV for each Am atom, and tetravalent by 0.4. So it can make americium divalent where it really isn't.", "The ground state's moments on americium are the spins alone, without the orbital moments that spin–orbit coupling brings. In trivalent americium, the usual kind, the orbital moment cancels the spin, so americium may really have no moment.", "r²SCAN+U can choose the wrong magnetic order, or give one to a crystal that really has none.", "With a U, an order of the f orbitals can distort a crystal far more than it really does."], "caution": "The crystal's structure or ground state is in some doubt; see the notes after the results.", "structure": {"cell": {"a": 5.319, "b": 7.47, "c": 5.364}, "sites": [["Ce", "2a", 0, 0, 0], ["Al", "4d", 0, 0.2502, 0.4984], ["Am", "2b", 0, 0.5, 0.9948], ["O", "2a", 0, 0, 0.5522], ["O", "2b", 0, 0.5, 0.4439], ["O", "8e", 0.2492, 0.2784, 0.7493]], "relaxed_in": "r²SCAN+U (U = 1 eV on Ce)", "starting_structure": "a guess, made by putting other elements into another crystal's structure, with its cell estimated from like compounds, by learned potentials and a fit to DFT's volumes"}, "values": {"mean_charges_e": {"Ce": 2.17, "Al": 2.6, "Am": 2.04, "O": -1.57}, "mean_basin_volumes_Å3": {"Ce": 15.8, "Al": 3.1, "Am": 16.2, "O": 11.4}}, "ground_state": {"method": "r²SCAN+U", "program": "our DFT code", "energy_above_hull_meV_per_atom": 7, "magnetic_order": "ferromagnetic"}, "notes_on_the_results": {"notes": ["The remaining notes are on the crystal's structure and ground state.", "The crystal's relaxation began in space group Cm with 10 atoms in the primitive cell, and ended within 0.03 Å of the higher symmetry of space group Imm2.", "An order of the f orbitals strains the crystal by up to 0.2% and shifts atoms by up to 0.02 Å, which is averaged out in the structure that is given.", "r²SCAN puts the filled 5f levels of americium too high and the empty ones too low, which can close a gap, and then makes its magnetic order unreliable. Such salts are usually insulators, so the real crystal may well have a gap.", "Spin–orbit coupling takes the ground state's density of states at the Fermi level from 0.27 to 0.18 per eV per atom."]}, "run_times": {"this_property": ["Our DFT code, r²SCAN+U single point with Bader charges (10 atoms, 1,080 k-points, spin-polarised): 4.6 min on 16 vCPUs (Intel Xeon)."]}}